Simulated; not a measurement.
{"fragment": "H", "formula": "H", "covered_by": "NH*, 10 in the cell, or 9.4 a nm²", "face": "Rh(211)", "about": "Part of a network of reactions for the thermal atomic layer deposition of Rh on itself. The slab was cut from the crystal at rev-vdW-DF2's lattice (a = 3.811 Å), and is 8.4 Å thick, with its lowest 50% of atoms held. It has (111) terraces three atoms wide, between (100) steps. In rev-vdW-DF2's tests of this slab with Cl, CO and an adatom, a finer k-mesh than the energies' moved an energy of adsorption by up to 0.02 eV (1.3%), a wider cell (where the site was the same) by 0.006 eV (0.4%), and more held layers by 0.03 eV (1.7%), where the percentages are of those energies' mean size. The clean slab has no moment in rev-vdW-DF2, but r²SCAN+rVV10 has a magnetic state that is 2 meV an atom lower, which isn't used.", "method": "Plane-wave PAW DFT in our DFT code. rev-vdW-DF2 made the structures and vibrations, from starts that learned potentials proposed, and r²SCAN+rVV10, optB88-vdW and RPBE are single points on those structures. optB88-vdW is close kin to rev-vdW-DF2, so their agreement shows little. RPBE has no dispersion, so it binds large fragments too weakly, to the slab and to each other. A star marks what is adsorbed. Energies are electronic, with no zero-point energy unless they say so. PET-MAD ran with D3 dispersion. The slab is Rh72, with its lowest 36 atoms held, in a cell of 1.07 nm² by 25 Å, with a dipole correction. Its k-mesh is 2×2 shifted for structures and 3×3 for energies, which are extrapolated from a Gaussian smearing of 0.2 eV. Each energy had a search for lower electronic states. rev-vdW-DF2's also tested for a magnet, and the other methods have spin only where it found one. In a bond or a structure the slab's atoms are marked (s) and the layer's (l), and z is from the slab's highest atom under the layer alone. Atoms count as bonded within 1.22 times the sum of their covalent radii plus 0.1 Å, and hollows of different stacking aren't told apart. Wavenumbers are with the slab held still, so by the reduced mass the stretch of a bond to one of its atoms is too low, by up to about half where that atom is much the lighter. The layer is held still too, so the stretch of a heavy atom's bond to one of its light atoms can be several times too low. The layer's copies are spectators, and whatever the equation names is added to them. Every structure has that same count, which stay whole on the slab but are arranged anew, and its energy is taken against the layer alone, as its own search arranged it, which needn't be the lowest way. What is added can squeeze the spectators into the rest of a small cell, which can cost more than on a wide face at this coverage. Only a metal atom that is added, bare or in a complex, may bond to spectators, and not if one of its ligands is their like. Any other bond to one counts as another species, and so as another step. Whether such a layer would form, or last at a process's temperature, isn't tested here.", "the_layer_alone_in_rev-vdW-DF2": {"copies_by_their_bonds": {"N to 3 Rh": 6, "N to 4 Rh": 2, "N to 2 Rh": 2}}, "known_errors": ["Against 9 binding energies of H, O and small molecules on Ru, Rh and Ir, derived from measurements, the mean absolute error was 0.33 eV (29% of the mean size) in rev-vdW-DF2, 0.49 (43%) in r²SCAN+rVV10, 0.33 (29%) in optB88-vdW and 0.29 (25%) in RPBE. In rev-vdW-DF2, all of them were too strong. RPBE's error is mostly that of NH₃ and two alkanes, which it binds too weakly or not at all. In rev-vdW-DF2, 7 differences between them of over 0.2 eV (0.61 on average) were 25% off, and 100% had the right sign. So rev-vdW-DF2 missed our pass mark (0.2 eV and 25%, with differences under 50% off and 85% right in sign). Trends between faces are barely tested. No measured case had a halogen, a precursor or a large ligand, or was on Mo or a compound.", "That check is of clean faces. Among spectators only two values were checked, water's binding among O on Ru and CO's barrier to burning among O on Rh (with 0.44 of a layer, against the measured 0.5), and the mean absolute error was 0.18 eV (20% of the mean size) in rev-vdW-DF2, 0.33 (37%) in r²SCAN+rVV10, 0.18 (21%) in optB88-vdW and 0.27 (30%) in RPBE. These are too few for a pass.", "A lower arrangement may exist. A fragment that is no step's reactant has seldom had such a start.", "Of 161 random states and tops on covered faces, a search twice as long from another seed found one lower by over 0.1 eV for 29 (18%), by 1.12 eV at most, and only a higher one for 25. It found one for 1 of the 2 that had none.", "In 14 random cases with no spin in the narrower cells, VASP's r²SCAN+rVV10 gave the saddles' heights over their two ends within 0.008 eV of this program's on average (1.0% of their mean size), and 0.04 eV at worst."], "search": "The learned potential PET-MAD relaxed 56 starts, and then 32 changes to the lowest. Some were set aside, as two spectators came within bonding distance (4 starts). Another learned potential relaxed the lowest again. DFT relaxed 5 of the proposed structures.", "reaction": "0.5 H2(g) → H*", "its_energy_eV": {"covered": {"rev-vdW-DF2": -0.36, "r²SCAN+rVV10": -0.5, "optB88-vdW": -0.31, "RPBE": -0.17, "range": "0.33 eV, 99% of their mean size (0.19 eV without RPBE)", "signs": "agree"}, "clean": {"rev-vdW-DF2": -0.56, "r²SCAN+rVV10": -0.68, "optB88-vdW": -0.52, "RPBE": -0.43}}, "rise_from_the_clean_face_eV": {"rev-vdW-DF2": 0.2, "r²SCAN+rVV10": 0.17, "optB88-vdW": 0.21, "RPBE": 0.26, "range": "0.09 eV, 43% of their mean size (0.04 eV without RPBE)", "signs": "agree"}, "in_rev-vdW-DF2": {"bonded": "H to 2 Rh", "bonded_on_the_clean_face": "H to 2 Rh", "bonds_to_the_slab_Å": {"H1–Rh(s)": [1.74, 1.77]}, "bader_charge_e": -0.16, "work_function_eV": {"the_layer_alone": 3.76, "with_it": 3.84}, "wavenumbers_cm-1": "464 1020 1335", "to_the_nearest_spectators_Å": ["H1–H(l) 2.50", "H1–N(l) 2.71", "H1–N(l) 2.83"], "structure_Å": "H1 0.00 0.00 0.80; Rh(s) -1.45 0.34 -0.11; Rh(s) 0.69 -1.35 -0.12; H(l) 2.32 0.91 0.92; N(l) 2.04 -1.75 1.17; N(l) -2.56 -1.16 0.52"}, "run_times": ["a search for a fragment's layers with the learned potential PET-MAD (120 atoms): 2,578 s on 16 vCPUs (AMD EPYC).", "anneals by molecular dynamics, and relaxations with a learned potential, and not DFT (92 atoms): 80 s on one shared H100.", "relaxations with a learned potential, and not DFT, 2 runs (92 to 93 atoms): 1 s each on one shared H100.", "rev-vdW-DF2 relaxation of a slab in our DFT code, 9 runs (92 to 93 atoms): 99 to 215 s each on 16 vCPUs (AMD EPYC).", "rev-vdW-DF2 single point on a slab in our DFT code, with a search for lower electronic states, 3 runs (92 to 93 atoms): 44 to 599 s each on 16 vCPUs (AMD EPYC, Intel Xeon).", "a search for a fragment's poses with the learned potential PET-MAD (73 atoms): 53 s on 16 vCPUs (AMD EPYC).", "a search for a fragment's poses among spectators with the learned potential PET-MAD (93 atoms): 350 s on 16 vCPUs (AMD EPYC).", "r²SCAN+rVV10 single point on a slab in our DFT code, with a search for lower electronic states, 2 runs (92 to 93 atoms): 275 to 321 s each on 16 vCPUs (AMD EPYC).", "optB88-vdW single point on a slab in our DFT code, with a search for lower electronic states, 2 runs (92 to 93 atoms): 92 to 213 s each on 16 vCPUs (AMD EPYC).", "RPBE single point on a slab in our DFT code, with a search for lower electronic states, 2 runs (92 to 93 atoms): 38 to 82 s each on 16 vCPUs (AMD EPYC).", "rev-vdW-DF2 force constants of an adsorbate by finite differences in our DFT code (93 atoms): 145 s on 16 vCPUs (AMD EPYC)."]}